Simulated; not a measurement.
{"series": "The ions of Mo(NtBu)ₙ(OH)2, in the gas", "what_changes": "the number of NtBu ligands, n", "about": "These values are gathered from the members' own records, and the series may have further members that aren't given here. A pair of members is compared in the methods that have both. The methods disagree on it if two put it in opposite orders, each by more than any stated margin, and it's otherwise too close to tell if one is within that margin. Signs are counted likewise. A percentage is null where the mean size is within the margin. Agreement between methods doesn't show that they're right.", "quantities": [{"quantity": "the vertical ionisation energy, in eV", "methods_and_checks": ["Single points in PySCF, in a triple-zeta basis with diffuse functions (quadruple zeta for CCSD(T)), on ωB97X-D3(BJ) structures, with a shared spin–orbit shift and, unless the value is vertical, zero-point energy. A member may never have been made. The check that follows covers only the members that are marked as within it. On 24 measured vertical ionisation energies of transition metals' compounds (d⁰ and d¹⁰ halides and oxides, metallocenes and two carbonyls), ωB97M-V is off by a mean of 0.22 eV (2.3%), which passes the limit of 5% that was set beforehand, as do its trends."], "members": [{"member": "Mo(OH)2", "ωB97M-V": 7.82, "PBE0-D3(BJ)": 7.92, "r²SCAN-D4": 7.99, "B2GP-PLYP-D3(BJ)": 7.87, "CCSD(T)": 7.98}, {"member": "Mo(NtBu)(OH)2", "note": "The methods disagree on the spin of Mo(NtBu)(OH)2: the triplet is lower in PBE0-D3(BJ) and r²SCAN-D4, by up to 0.09 eV. The relaxed Mo(NtBu)(OH)2 is taken as the singlet in every method.", "ωB97M-V": 6.93, "PBE0-D3(BJ)": 6.68, "r²SCAN-D4": 6.54, "B2GP-PLYP-D3(BJ)": 6.85}, {"member": "Mo(NtBu)2(OH)2", "note": "In the reference determinant of B2GP-PLYP-D3(BJ), Mo(NtBu)2(OH)2⁺ at the neutral's structure is a mixture of spins (⟨S²⟩ is 1.01, against 0.75 for a pure doublet), which makes B2GP-PLYP-D3(BJ) less sure.", "ωB97M-V": 8.55, "PBE0-D3(BJ)": 8.27, "r²SCAN-D4": 8.09, "B2GP-PLYP-D3(BJ)": 8.93}], "agreement": {"margin": 0.05, "all methods": {"on_each_member's_sign": {"agree": 3, "disagree": 0}, "on_each_pair's_order": {"agree": 3, "disagree": 0}}, "PBE0-D3(BJ) against ωB97M-V": {"on_each_member's_sign": {"agree": 3, "disagree": 0}, "on_each_pair's_order": {"agree": 3, "disagree": 0}, "mean_difference": -0.143, "mean_absolute_difference_as_percent_of_the_mean_size": 2.7, "mean_absolute_difference_in_changes_between_members_as_percent_of_their_mean_size": 23.5}, "r²SCAN-D4 against ωB97M-V": {"on_each_member's_sign": {"agree": 3, "disagree": 0}, "on_each_pair's_order": {"agree": 3, "disagree": 0}, "mean_difference": -0.227, "mean_absolute_difference_as_percent_of_the_mean_size": 4.4, "mean_absolute_difference_in_changes_between_members_as_percent_of_their_mean_size": 38.9}, "B2GP-PLYP-D3(BJ) against ωB97M-V": {"on_each_member's_sign": {"agree": 3, "disagree": 0}, "on_each_pair's_order": {"agree": 3, "disagree": 0}, "mean_difference": 0.117, "mean_absolute_difference_as_percent_of_the_mean_size": 2.2, "mean_absolute_difference_in_changes_between_members_as_percent_of_their_mean_size": 28.4}}}, {"quantity": "the adiabatic ionisation energy, in eV", "methods_and_checks": ["Single points in PySCF, in a triple-zeta basis with diffuse functions (quadruple zeta for CCSD(T)), on ωB97X-D3(BJ) structures, with a shared spin–orbit shift and, unless the value is vertical, zero-point energy. A member may never have been made. Each ion has the lowest form that any start reached. Other isomers weren't searched for, and may lie lower. The check that follows covers only the members that are marked as within it. On 23 measured adiabatic ionisation energies of transition metals' compounds (small oxides, carbonyls, Cp compounds and three monofluorides), ωB97M-V is off by a mean of 0.22 eV (2.9%), which passes the limit of 5% that was set beforehand, as do its trends."], "members": [{"member": "Mo(OH)2", "ωB97M-V": 7.06, "PBE0-D3(BJ)": 7.08, "r²SCAN-D4": 7.02, "B2GP-PLYP-D3(BJ)": 6.96, "CCSD(T)": 7.02}, {"member": "Mo(NtBu)(OH)2", "note": "The methods disagree on the spin of Mo(NtBu)(OH)2: the triplet is lower in PBE0-D3(BJ) and r²SCAN-D4, by up to 0.09 eV. The relaxed Mo(NtBu)(OH)2 is taken as the singlet in every method.", "ωB97M-V": 6.8, "PBE0-D3(BJ)": 6.54, "r²SCAN-D4": 6.43, "B2GP-PLYP-D3(BJ)": 6.64}, {"member": "Mo(NtBu)2(OH)2", "note": "In the reference determinant of B2GP-PLYP-D3(BJ), Mo(NtBu)2(OH)2⁺ is a mixture of spins (⟨S²⟩ is 1.01, against 0.75 for a pure doublet), which makes B2GP-PLYP-D3(BJ) less sure.", "ωB97M-V": 7.63, "PBE0-D3(BJ)": 7.41, "r²SCAN-D4": 7.31, "B2GP-PLYP-D3(BJ)": 8.03}], "agreement": {"margin": 0.05, "all methods": {"on_each_member's_sign": {"agree": 3, "disagree": 0}, "on_each_pair's_order": {"agree": 3, "disagree": 0}}, "PBE0-D3(BJ) against ωB97M-V": {"on_each_member's_sign": {"agree": 3, "disagree": 0}, "on_each_pair's_order": {"agree": 3, "disagree": 0}, "mean_difference": -0.153, "mean_absolute_difference_as_percent_of_the_mean_size": 2.3, "mean_absolute_difference_in_changes_between_members_as_percent_of_their_mean_size": 33.7}, "r²SCAN-D4 against ωB97M-V": {"on_each_member's_sign": {"agree": 3, "disagree": 0}, "on_each_pair's_order": {"agree": 3, "disagree": 0}, "mean_difference": -0.243, "mean_absolute_difference_as_percent_of_the_mean_size": 3.4, "mean_absolute_difference_in_changes_between_members_as_percent_of_their_mean_size": 39.8}, "B2GP-PLYP-D3(BJ) against ωB97M-V": {"on_each_member's_sign": {"agree": 3, "disagree": 0}, "on_each_pair's_order": {"agree": 3, "disagree": 0}, "mean_difference": 0.0467, "mean_absolute_difference_as_percent_of_the_mean_size": 3.1, "mean_absolute_difference_in_changes_between_members_as_percent_of_their_mean_size": 67.5}}}, {"quantity": "the adiabatic electron affinity, in eV", "methods_and_checks": ["Single points in PySCF, in a triple-zeta basis with diffuse functions (quadruple zeta for CCSD(T)), on ωB97X-D3(BJ) structures, with a shared spin–orbit shift and, unless the value is vertical, zero-point energy. A member may never have been made. Each ion has the lowest form that any start reached. Other isomers weren't searched for, and may lie lower. The check that follows covers only the members that are marked as within it. On 36 measured adiabatic electron affinities of transition metals' compounds (mostly oxides and carbonyls, with only two halides), ωB97M-V is off by a mean of 0.20 eV (9.8%), which passes the limit of 12% that was set beforehand, as do its trends."], "members": [{"member": "Mo(OH)2", "note": "In the reference determinant of B2GP-PLYP-D3(BJ), Mo(OH)2⁻ is a mixture of spins (⟨S²⟩ is 4.06, against 3.75 for a pure quartet), which makes B2GP-PLYP-D3(BJ) less sure.", "ωB97M-V": 0.84, "PBE0-D3(BJ)": 0.59, "r²SCAN-D4": 0.52, "B2GP-PLYP-D3(BJ)": 0.72, "CCSD(T)": 0.87}, {"member": "Mo(NtBu)(OH)2", "note": "The methods disagree on the spin of Mo(NtBu)(OH)2: the triplet is lower in PBE0-D3(BJ) and r²SCAN-D4, by up to 0.09 eV. The relaxed Mo(NtBu)(OH)2 is taken as the singlet in every method.", "ωB97M-V": 0.92, "PBE0-D3(BJ)": 0.93, "r²SCAN-D4": 0.92, "B2GP-PLYP-D3(BJ)": 0.85}, {"member": "Mo(NtBu)2(OH)2", "ωB97M-V": 0.86, "PBE0-D3(BJ)": 0.7, "r²SCAN-D4": 0.66, "B2GP-PLYP-D3(BJ)": 0.44}], "agreement": {"margin": 0.05, "all methods": {"on_each_member's_sign": {"agree": 3, "disagree": 0}, "on_each_pair's_order": {"agree": 2, "disagree": 1}}, "PBE0-D3(BJ) against ωB97M-V": {"on_each_member's_sign": {"agree": 3, "disagree": 0}, "on_each_pair's_order": {"agree": 2, "disagree": 0, "too_close_to_tell": 1}, "mean_difference": -0.133, "mean_absolute_difference_as_percent_of_the_mean_size": 16.0, "mean_absolute_difference_in_changes_between_members_as_percent_of_their_mean_size": 325.0}, "r²SCAN-D4 against ωB97M-V": {"on_each_member's_sign": {"agree": 3, "disagree": 0}, "on_each_pair's_order": {"agree": 2, "disagree": 0, "too_close_to_tell": 1}, "mean_difference": -0.173, "mean_absolute_difference_as_percent_of_the_mean_size": 19.8, "mean_absolute_difference_in_changes_between_members_as_percent_of_their_mean_size": 400.0}, "B2GP-PLYP-D3(BJ) against ωB97M-V": {"on_each_member's_sign": {"agree": 3, "disagree": 0}, "on_each_pair's_order": {"agree": 2, "disagree": 0, "too_close_to_tell": 1}, "mean_difference": -0.203, "mean_absolute_difference_as_percent_of_the_mean_size": 23.3, "mean_absolute_difference_in_changes_between_members_as_percent_of_their_mean_size": 437.5}}}, {"quantity": "the peak of the total cross section for ionisation by electrons, in Å²", "methods_and_checks": ["The binary-encounter-Bethe (BEB) model, on PySCF's Hartree–Fock orbitals with its threshold moved to DFT's ionisation energy, or on G₀W₀'s levels from ωB97X-D3(BJ). Both have core potentials beyond Ne. On 1 measured peak cross section of a transition metal's compound, BEB on Hartree–Fock's levels is off by 0.30 Å² (2.0%), but that is too few to judge."], "members": [{"member": "Mo(OH)2", "BEB on Hartree–Fock's levels": 8.54, "BEB on G₀W₀'s levels": 10.3}, {"member": "Mo(NtBu)(OH)2", "note": "The methods disagree on the spin of Mo(NtBu)(OH)2: the triplet is lower in PBE0-D3(BJ) and r²SCAN-D4, by up to 0.09 eV. The relaxed Mo(NtBu)(OH)2 is taken as the singlet in every method.", "BEB on Hartree–Fock's levels": 20.8, "BEB on G₀W₀'s levels": 23.8}, {"member": "Mo(NtBu)2(OH)2", "BEB on Hartree–Fock's levels": 31.6, "BEB on G₀W₀'s levels": 37.1}], "agreement": {"BEB on G₀W₀'s levels against BEB on Hartree–Fock's levels": {"on_each_member's_sign": {"agree": 3, "disagree": 0}, "on_each_pair's_order": {"agree": 3, "disagree": 0}, "mean_difference": 3.42, "mean_absolute_difference_as_percent_of_the_mean_size": 16.8, "mean_absolute_difference_in_changes_between_members_as_percent_of_their_mean_size": 16.2}}}, {"quantity": "the mean static electronic polarisability, in Å³", "methods_and_checks": ["ωB97M-V without its VV10 term, in PySCF, with all electrons in x2c-TZVPPall and diffuse functions. The polarisability is the electronic part alone, from the dipole in small static fields. The check that follows covers only the members that are marked as within it. On 16 measured polarisabilities (of hydrides, halides, three metallocenes and OsO4), ωB97M-V is off by a mean of 0.31 Å³ (3.6%), which passes the limit of 6% that was set beforehand, as do its trends."], "members": [{"member": "Mo(OH)2", "ωB97M-V": 8.55}, {"member": "Mo(NtBu)(OH)2", "note": "The methods disagree on the spin of Mo(NtBu)(OH)2: the triplet is lower in PBE0-D3(BJ) and r²SCAN-D4, by up to 0.09 eV. The relaxed Mo(NtBu)(OH)2 is taken as the singlet in every method.", "ωB97M-V": 17.0}, {"member": "Mo(NtBu)2(OH)2", "ωB97M-V": 25.5}]}]}